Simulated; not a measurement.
{"formula": "CsPaN2", "space_group": "R-3m", "property": "refractive index and optical absorption", "method": {"name": "r²SCAN with spin–orbit coupling, by independent particles, with the shift that would give HSE06's gap without the coupling, and without excitons, local fields or phonons", "program": "dft", "known_error": "In our tests it missed 15 measured gaps of compounds of Tl, Pb or Bi by 0.4 eV on average, mostly too low, and eight refractive indices were 4% too high."}, "notes": ["Each transition is smeared by 0.1 eV, which limits how well an onset is placed.", "r²SCAN misplaces the f levels of Pa, so the transitions from or to them are unreliable.", "The remaining notes are on the crystal's structure and ground state.", "Few compounds of Pa have been made, so a missing competing phase is likelier than usual.", "The gap in r²SCAN is typically 20 to 30% too narrow, by our tests.", "With spin–orbit coupling a gap in r²SCAN is usually too narrow, so it needn't be nearer the real one than the gap without."], "caution": "Some of these results are doubtful; see the notes after them.", "structure": {"cell": {"a": 3.626, "c": 21.227}, "sites": [["Cs", "3a", 0, 0, 0], ["Pa", "3b", 0, 0, 0.5], ["N", "6c", 0, 0, 0.2145]], "relaxed_in": "r²SCAN", "starting_structure": "a calculated one from the Alexandria database"}, "values": {"refractive_index_at_long_wavelengths": 2.45, "electronic_permittivity": 5.98, "refractive_index_at_589_nm": 2.61, "refractive_index_at_589_nm_by_polarisation": {"across c": 2.7, "along c": 2.42}, "birefringence_at_long_wavelengths": 0.239, "birefringence_at_589_nm": 0.285, "abbe_number": null, "onset_of_direct_absorption_at_1_per_μm_eV": 2.74, "onset_above_band_gap_eV": 0.67, "onset_of_direct_absorption_at_10_per_μm_eV": 3.38, "direct_absorption_at_589_nm_per_μm": 0.13, "efficiency_of_an_ideal_solar_cell_0.5_μm_thick_by_direct_absorption_percent": 9.9}, "ground_state": {"method": "r²SCAN", "program": "dft", "energy_above_hull_meV_per_atom": 0, "magnetic_order": "none"}, "notes_on_the_results": {"notes": ["Every transition is moved up by 0.79 eV, which without the coupling would make the least direct gap 2.39 eV, as in HSE06. The coupling narrows r²SCAN's least direct gap by 0.33 eV, to 1.27 eV, which the shift makes 2.06 eV. It narrows r²SCAN's band gap by 0.33 eV, and the same change turns the 2.39 eV in HSE06 into 2.06 eV.", "Direct absorption that is under 1 per μm, but can still matter in a thick piece, begins at the least direct gap of 2.06 eV. The absorption at 589 nm is rough: near that height above the edge, a sum on this k-mesh without the coupling is up to 40% off the converged absorption. The absorption that is given below without the coupling is the converged one.", "Some polarisation reaches 1 per μm at 2.68 eV, and at 2.77 eV all of them do, a spread of 0.08 eV. By axis, it is first reached at 2.77 eV across c and 2.68 eV along c.", "Up to 9 eV, the mean ε₂, smoothed by 0.1 eV, has peaks of 6.4 at 4.4 eV, 6.1 at 5.5 eV and 6.1 at 6.6 eV.", "Light of 589 nm lies above the direct gap, so the index there is the real part of a complex one, which we haven't tested and which can change fast with the wavelength. The mean index rises by 0.1418 from 656 to 486 nm, for an Abbe number of 11.4, which doesn't count, since the crystal absorbs at or near those wavelengths.", "Sunlight (AM1.5G) offers 13.3 mA/cm² above the band gap of 2.06 eV, of which a film 500 nm thick on a mirror, with no reflection at its front, absorbs 6.2. With only the radiative loss of a perfect absorber with that gap, a film's efficiency would be 9.9%.", "Without the coupling, by the same functional and shift, absorption would reach 1 per μm at 2.79 eV, which is 0.40 eV above its band gap of 2.39 eV; the index at 589 nm would be 2.60; a film's efficiency would be 7.8%."]}, "run_times": {"this_property": ["r²SCAN single point (4 atoms, 196 k-points): 6 s on 4 vCPUs (Intel Xeon).", "HSE06 single point with band energies (4 atoms, 196 k-points, bands at 3 k-points): 23 s on 16 vCPUs (Intel Xeon).", "r²SCAN+SOC single point with band energies (4 atoms, 196 k-points, with a search for the band edges over many further k-points): 4 s on 16 vCPUs (Intel Xeon).", "r²SCAN+SOC single point with independent-particle optics (4 atoms, 256 k-points, 55,296-point k-mesh for the optics, 58 empty bands): 13 min on 32 vCPUs (Intel Xeon).", "r²SCAN single point with independent-particle optics (4 atoms, 256 k-points, 55,296-point k-mesh for the optics, 45 bands): 38 s on 16 vCPUs (Intel Xeon).", "r²SCAN single point with independent-particle optics (4 atoms, 242 k-points, 121-point k-mesh for the optics, 45 bands, k·p interpolation between the k-points): 18 s on 4 vCPUs (Intel Xeon).", "Together these used 7.3 vCPU-hours."]}}